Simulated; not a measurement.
{"formula": "Cu3Au7", "space_group": "C2/m", "property": "optical response and colour of a metal", "method": {"name": "r²SCAN", "program": "dft", "known_error": "In our tests on 21 metals, its reflectance near 633 nm missed the measured one by 4 percentage points in the median, but by 19 to 28 in copper, TiN and AuAl₂, and in an earlier test by 38 in VN."}, "notes": ["The spectrum is that of independent particles, without local fields or spin–orbit coupling. The free electrons' damping isn't calculated, but taken as 0.1 eV. The transitions between bands are smeared by 0.1 eV, and their lifetimes, which would smooth peaks and dips, are left out.", "A reflectance is a flat surface's at normal incidence, and the colour is that of its mirror reflection in daylight. They and ε are means over polarisations. The film is free-standing and has that mean ε, and the sunlight is AM1.5G. The sphere is far smaller than the wavelength, and a value for a range is a mean over photon energy.", "r²SCAN puts the filled d bands of Cu and Au too high, so any transitions from them begin too low, in a true metal by some tenths of an eV.", "The lowest plasmon is taken as the first energy at which ε₁ rises through zero with an ε₂ under 2, or under 5 if that zero is sharp."], "structure": {"cell": {"a": 14.31, "b": 4.043, "c": 5.6, "beta": 102.3}, "sites": [["Cu", "2a", 0, 0, 0], ["Cu", "4i", 0.1995, 0, 0.6094], ["Au", "2c", 0, 0, 0.5], ["Au", "4i", 0.2033, 0, 0.119], ["Au", "4i", 0.3907, 0, 0.6741], ["Au", "4i", 0.4048, 0, 0.1813]], "relaxed_in": "r²SCAN", "starting_structure": "a calculated one from the Alexandria database"}, "values": {"unscreened_plasma_energy_of_free_electrons_eV": 7.52, "least_unscreened_plasma_energy_over_polarisations_eV": 6.77, "polarisation_of_plasmon_and_onset": "in the direction in which the crystal conducts best", "lowest_plasmon_eV": null, "interband_onset_eV": null, "reflectance_percent": {"450 nm": 46, "550 nm": 60, "633 nm": 71, "650 nm": 74}, "permittivity_at_633_nm": {"ε1": -8.9, "ε2": 6.5}, "interband_ε2": {"0.5 eV": 68, "0.75 eV": 20, "1 eV": 8.3, "1.25 eV": 4.0, "1.5 eV": 2.2, "2 eV": 6.2, "3 eV": 7.7, "5 eV": 4.9}, "plasmonic_quality_−ε1/ε2_at_633_nm": 1.4, "colour_CIELAB": {"L*": 82, "a*": 3, "b*": 13, "C*": 13}, "sunlight_absorbed_by_an_opaque_piece_percent": 22, "daylight_through_a_10_nm_film_percent": 45, "width_of_hyperbolic_range_eV": 0.0, "absorption_of_a_small_sphere_in_water_um2_per_um3": {"400 to 700 nm": 30, "700 to 1350 nm": 1.3}, "mean_interband_ε2_from_800_to_2500_nm": 14}, "ground_state": {"method": "r²SCAN", "program": "dft", "energy_above_hull_meV_per_atom": 19, "magnetic_order": "none"}, "notes_on_the_results": {"notes": ["The free electrons' plasma energy is 7.52 eV (8.0 at 23° from a, 7.7 along b and 6.8 at 11° from c). The plasmon is given for light polarised in the direction in which the crystal conducts best. That polarisation's ε₁ first rises through zero at 5.68 eV, but with an ε₂ of 4.3 that is too damped to count as a plasmon. With such a loss a zero counts only if its width is under a fifth of its energy, and this one's width is more than that energy. That polarisation has no plasmon up to 21 eV.", "Up to 8 eV, the mean ε₂ of the transitions between bands has a local peak of 8.3 at 3.4 eV. For light polarised in the direction in which the crystal conducts best, the ε₂ of the transitions between bands is already over 1 at 0.3 eV, the lowest energy that is looked at, so no onset is given.", "The absorption of a small sphere of it in water has no strong, clear peak between 0.5 and 5 eV, but rises to 82 μm² per μm³ by 5 eV. The sphere's plasmon needs ε₁ near −3.5 and a small ε₂.", "From 5.67 eV to 5.83 eV, ε₁ is negative for one polarisation and positive for another. But to count as hyperbolic it has to be larger in size than ε₂ in both, and no such range is 0.05 eV wide. Within that stretch it comes nearest at 5.73 eV, where ε is −0.09 + 4.4i along b and 0.08 + 4.2i at 47° from a."]}, "run_times": {"this_property": ["r²SCAN single point with independent-particle optics (10 atoms, 405 k-points, 48 empty bands, k·p interpolation between the k-points): 9.3 min on one H100 GPU."]}}